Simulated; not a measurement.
{"formula": "CsSrMnS4", "space_group": "P2_1/m", "property": "refractive index and optical absorption", "method": {"name": "r²SCAN+rVV10 by independent particles, moved to HSE06's gap, without excitons, local fields, phonons or spin–orbit coupling", "program": "dft", "known_error": "We have no test on magnets, and in our tests on 54 other crystals with direct gaps over 1.2 eV, it missed the refractive index measured below the gap by 3% on average."}, "notes": ["In a magnet one shift for all transitions is crude, and those within an ion's own shell, which colour many such crystals, are missing.", "The onsets share the error of HSE06's gap. In our tests on 44 magnetic insulators of 3d metals, HSE06 missed the measured gap, mostly an edge of absorption, by 0.7 eV on average, and was usually too wide.", "Coordinates of k are in the reciprocal axes of the conventional cell.", "The remaining notes are on the crystal's structure and ground state.", "Without a U, the gap in r²SCAN+rVV10 of a compound with moments on an open d shell can be several times too narrow.", "r²SCAN+rVV10 can choose the wrong magnetic order, or give one to a crystal that really has none."], "caution": "Some of these results are doubtful; see the notes after them.", "values": {"refractive_index_at_long_wavelengths": 2.6, "electronic_permittivity": 6.78, "refractive_index_at_589_nm": 2.44, "refractive_index_at_589_nm_by_polarisation": {"at 22° from c": 2.27, "along b": 2.54, "at 43° from a": 2.55}, "birefringence_at_long_wavelengths": 0.317, "birefringence_at_589_nm": 0.284, "abbe_number": null, "onset_of_direct_absorption_at_1_per_μm_eV": 1.23, "onset_above_band_gap_eV": 0.02, "onset_of_direct_absorption_at_10_per_μm_eV": 1.6, "direct_absorption_at_589_nm_per_μm": 12, "efficiency_of_an_ideal_solar_cell_0.5_μm_thick_by_direct_absorption_percent": 32.5}, "structure": {"cell": {"a": 6.279, "b": 6.713, "c": 9.732, "beta": 111.11}, "sites": [["Cs", "2e", 0.1719, 0.25, 0.4119], ["Sr", "2e", 0.2826, 0.25, 0.9719], ["Mn", "2e", 0.6689, 0.25, 0.8033], ["S", "2e", 0.8465, 0.25, 0.0342], ["S", "2e", 0.8864, 0.25, 0.6848], ["S", "4f", 0.4558, -0.0004, 0.7576]], "relaxed_in": "r²SCAN+rVV10", "starting_structure": "a calculated one from the Alexandria database"}, "ground_state": {"method": "r²SCAN+rVV10", "program": "dft", "energy_above_hull_meV_per_atom": 91, "magnetic_order": "ferromagnetic", "kind_of_order_is_decided_in_this_method": false}, "notes_on_the_results": {"notes": ["Every transition is moved up by 0.40 eV, which makes the least direct gap 1.21 eV, as in HSE06. That is also its band gap.", "The transition across r²SCAN+rVV10's least direct gap, at the zone-boundary point k = (0.5, 0, −0.5), is forbidden or nearly so: its Kane energy 2|p|²/m is under 0.01 eV. The first transition at that point whose mean Kane energy is 1 eV or more lies 2.01 eV higher.", "Some polarisation reaches 1 per μm at 1.22 eV, and at 1.39 eV all of them do, a spread of 0.18 eV. The first polarisation lies along b and the last along c, 90° apart.", "Up to 8 eV, the mean ε₂, smoothed by 0.1 eV, has peaks of 3.7 at 1.7 eV, 5.6 at 3.2 eV and 5.2 at 4.6 eV.", "Light of 589 nm lies above the direct gap, so the index there is the real part of a complex one, which we haven't tested and which can change fast with the wavelength. The mean index rises by 0.0220 from 656 to 486 nm, for an Abbe number of 65.4, which doesn't count, since the crystal absorbs at or near those wavelengths.", "Sunlight (AM1.5G) offers 39.3 mA/cm² above the band gap of 1.21 eV, of which a film 500 nm thick on a mirror, with no reflection at its front, absorbs 38.5. With only the radiative loss of a perfect absorber with that gap, a film's efficiency would be 32.5%.", "The remaining notes are on the crystal's structure and ground state.", "The magnetic order is undecided, since the lowest states are too close to rank with confidence."]}, "run_times": {"this_property": ["HSE06 single point with band energies (14 atoms, 24 k-points, bands at 6 k-points, spin-polarised): 44 s on 16 vCPUs (Intel Xeon).", "r²SCAN+rVV10 single point with independent-particle optics (14 atoms, 128 k-points, 149 bands, k·p interpolation between the k-points, spin-polarised): 1.9 min on 16 vCPUs (Intel Xeon).", "r²SCAN+rVV10 single point with independent-particle optics (14 atoms, 128 k-points, 1 k-point for the optics, 42 empty bands, spin-polarised): 32 s on 16 vCPUs (AMD EPYC).", "Together these used 51 vCPU-minutes."]}}